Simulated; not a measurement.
{"formula": "Ca2LaRh", "space_group": "Cmcm", "property": "surface energy and work function", "of": {"face": "(0 1 0)", "termination": "La, with 2 Ca at 0.78 Å beneath it as cut"}, "method": {"name": "r²SCAN on a slab", "program": "dft", "known_error": "In our r²SCAN tests, work functions were 0.2 eV too low on average and up to 0.7 (37 faces of 16 crystals), and five elements' mean surface energies within 21% of measurement; compounds' are untested."}, "notes": ["The surface stress is rough: in our test on one face of a metal, it went from 0.8 to 1.9 N/m with the mesh and the thickness.", "Layers, chains or molecules can stay where the learned potential left them, with forces under the limit, so the outer atoms' moves are unsure.", "The cut breaks no bond between nearest neighbours.", "The slab is bare and stoichiometric. A learned potential (PET-OMat) chose its cut and starting positions, from which r²SCAN relaxed it. A reconstruction may have been missed, and no other thickness was tried."], "values": {"surface_energy_J_per_m2": 0.48, "cleavage_energy_meV_per_A2": 60.3, "work_function_eV": 2.89, "tensile_surface_stress_averaged_over_directions_N_per_m": 0.0, "outer_atoms_move_out_from_slab_middle_A": {"La": -0.01}}, "structure": {"cell": {"a": 3.955, "b": 13.102, "c": 9.864}, "sites": [["Ca", "8f", 0, 0.1492, 0.0725], ["La", "4c", 0, 0.4102, 0.25], ["Rh", "4c", 0, 0.7742, 0.25]], "relaxed_in": "r²SCAN", "starting_structure": "a calculated one from the Alexandria database", "slab": {"atoms": 16, "thickness_A": 13.1, "surface_cell": {"a": 3.95, "b": 9.86, "gamma": 90.0}}}, "ground_state": {"method": "r²SCAN", "program": "dft", "energy_above_hull_meV_per_atom": 0, "magnetic_order": "none"}, "run_times": {"this_property": ["The learned potential PET-OMat, first guess at the structure, which DFT may not use (8 atoms): 11 s on 4 vCPUs (AMD EPYC).", "The learned potential PET-OMat, screening and relaxations of candidate slabs, 3 runs (at most 112 atoms): from 34 s (1 face) to 2.2 min (13 faces) on 16 vCPUs (AMD EPYC), summing to 3.8 min.", "r²SCAN relaxation in a fixed cell, 4 runs (cell with vacuum): from 20 s (16 atoms, 40 k-points, 5 steps) to 48 s (24 atoms, 30 k-points, 6 steps) on 16 vCPUs (AMD EPYC), summing to 2.2 min.", "r²SCAN single point, 7 runs: from 14 s (8 atoms, 784 k-points) to 53 s (24 atoms, 70 k-points, cell with vacuum) on 16 vCPUs, summing to 3.8 min.", "Together these used 2.6 vCPU-hours.", "These runs were for 4 cuts of its faces together."]}}